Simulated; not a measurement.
{"formula": "Rb2MgZn2S4", "space_group": "C2/m", "property": "spin–orbit splittings at the band edges", "method": {"name": "r²SCAN with spin–orbit coupling", "program": "dft", "known_error": "In our tests on 11 semiconductors with no atom heavier than tellurium, r²SCAN's split-off energies were typically 5% under the measured ones (in Carrier and Wei, arXiv:cond-mat/0403409), while its gaps are usually too narrow, and its spin splittings have had only one test against measurement (Sakano et al., arXiv:1205.3005)."}, "notes": ["The bands, and so the gap, were made self-consistent with spin–orbit coupling, with no atom moved.", "The crystal has an inversion, which with time reversal keeps every level twofold, so no band's spins are split.", "The remaining notes are on the crystal's structure and ground state.", "The gap in r²SCAN is typically 20 to 30% too narrow, by our tests."], "values": {"r²SCAN_gap_without_the_coupling_eV": 3.24, "r²SCAN_gap_with_the_coupling_eV": 3.24, "valence_top_at": "Γ", "conduction_bottom_at": "Γ", "valence_spin_splitting_meV": 0, "valence_spin_splitting_coefficient_α_eV_Å": 0, "conduction_spin_splitting_meV": 0, "conduction_spin_splitting_coefficient_α_eV_Å": 0}, "structure": {"cell": {"a": 15.147, "b": 3.85, "c": 7.619, "beta": 107.78}, "sites": [["Rb", "4i", 0.1249, 0, 0.5381], ["Mg", "2a", 0, 0, 0], ["Zn", "4i", 0.3293, 0, 0.0184], ["S", "4i", 0.2071, 0, 0.17], ["S", "4i", 0.4774, 0, 0.2112]], "relaxed_in": "r²SCAN", "starting_structure": "a calculated one from the Alexandria database"}, "ground_state": {"method": "r²SCAN", "program": "dft", "energy_above_hull_meV_per_atom": 17, "magnetic_order": "none"}, "notes_on_the_results": {"notes": ["Without the coupling, neither edge is a threefold level that lies clear of the other bands, so no split-off energy is given."]}, "run_times": {"this_property": ["r²SCAN+SOC single point with band energies (9 atoms, 48 k-points, with a search for the band edges over many further k-points): 12 s on 16 vCPUs (Intel Xeon)."]}}